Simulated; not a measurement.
{"formula": "Sr2Mg17", "space_group": "P6_3/mmc", "property": "electric field gradients and quadrupole couplings", "method": {"name": "r²SCAN", "program": "dft", "known_error": "In our tests on 74 crystals, 83 quadrupole couplings of various elements lay typically 10% from the measured ones, and within 25% four times in five, though small ones can be far off."}, "caution": "Some of these results are doubtful; see the notes after them.", "structure": {"cell": {"a": 10.482, "c": 10.283}, "sites": [["Sr", "2b", 0, 0, 0.25], ["Sr", "2c", "1/3", "2/3", 0.25], ["Mg", "4f", "1/3", "2/3", 0.6026], ["Mg", "6g", 0.5, 0, 0], ["Mg", "12j", 0.3683, 0.0389, 0.25], ["Mg", "12k", 0.1656, 0.3312, 0.0201]], "relaxed_in": "r²SCAN", "starting_structure": "a measured one from the Crystallography Open Database"}, "values": {"sites": null}, "ground_state": {"method": "r²SCAN", "program": "dft", "energy_above_hull_meV_per_atom": 0, "magnetic_order": "none"}, "notes_on_the_results": {"notes": ["The gradients are for atoms at rest. Vzz is the tensor's principal value of largest size, in 10²¹ V/m², and η its asymmetry. C_Q is the size of eQVzz/h, for ²⁵Mg, which has spin 5/2 and Q = +199 mb (Stone, IAEA, INDC(NDS)-0833, 2021). A site's number counts its element's sites in the structure's order. None is given as a value, since a gradient at Mg didn't settle.", "The gradient at Mg1 didn't settle, since its Vzz of about +0.04 changes by 0.09 on a coarser mesh of k-points.", "At Mg2, Vzz = +0.24 towards a neighbouring Mg and η = 0.48, so ²⁵Mg has C_Q = 1.18 MHz and its highest NQR line at 0.339 MHz. A coarser mesh of k-points changes it by 21%.", "At Mg3, Vzz = +0.67 at right angles to c and η = 0.16, so ²⁵Mg has C_Q = 3.21 MHz and its highest NQR line at 0.959 MHz.", "At Mg4, Vzz = −0.60 at right angles to c and η = 0.65, so ²⁵Mg has C_Q = 2.89 MHz and its highest NQR line at 0.810 MHz.", "Vzz at other sites: Sr1 +1.27, Sr2 −0.82.", "At another element's site that isn't called unsure, a coarser mesh of k-points may change the gradient by up to a quarter, or by 0.04 × 10²¹ V/m² where it is small."]}, "run_times": {"this_property": ["r²SCAN single point with electric field gradients, 2 runs (38 atoms): 18 s (4×4×4 k-mesh) and 21 s (5×5×5 k-mesh) on 16 vCPUs (AMD EPYC)."]}}